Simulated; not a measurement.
{"formula": "VFeP", "space_group": "Pnma", "property": "electron–phonon coupling and superconductivity", "method": {"name": "An attempt at harmonic phonons and their coupling to the electrons by linear response in r²SCAN, without spin–orbit coupling, and then at the isotropic Eliashberg equations, with an assumed μ* of 0.13, the conventional value (arXiv:cond-mat/9604124), which we take at the phonons' root mean square energy", "program": "dft", "known_error": "In our tests on 39 superconductors it gave 0.3 to 5.5 times the measured transition temperature, and typically 1.3 times, on 20 its λ was typically 1.5 times the value inferred from experiment, and a few metals that hardly superconduct, or don't, got transitions of up to 12 K."}, "caution": "Some of these results are doubtful; see the notes after them.", "structure": {"cell": {"a": 5.856, "b": 3.486, "c": 6.623}, "sites": [["V", "4c", 0.0234, 0.25, 0.1761], ["Fe", "4c", 0.1428, 0.25, 0.5628], ["P", "4c", 0.2707, 0.25, 0.8782]], "relaxed_in": "r²SCAN", "starting_structure": "a calculated one from the Materials Project"}, "values": {"electron_phonon_coupling_lambda": null, "superconducting_temperature_K": null}, "ground_state": {"method": "r²SCAN", "program": "dft", "energy_above_hull_meV_per_atom": 0, "magnetic_order": "antiferromagnetic"}, "notes_on_the_results": {"notes": ["No value is given. The ground state has moments, which a run in PBEsol didn't keep, and this calculation is of the crystal without them.", "The run's numbers follow all the same. They may be far off.", "The DFT code relaxed the crystal again in r²SCAN, where its volume is 0.6% smaller. Linear response gave its harmonic phonons and their coupling to the electrons, on a mesh that stands for a supercell 11 Å wide. The electrons' smearing of 0.4 eV, with which the phonons were calculated, can hide a weak charge-density wave. For the sums over the Fermi surface, the phonons and their coupling were interpolated onto a much denser mesh.", "Coupling: λ = 0.15, with 0.31 states per eV per atom at r²SCAN's Fermi level. The phonons that couple have a logarithmic mean of 27.8 meV and a root mean square of 32.0 meV, so λ⟨ω²⟩ = 152 meV². That product goes inversely as the mass of the atoms that move, so it weighs light atoms most, and compares the strength of scattering only between crystals of like masses. The highest phonon is 58.4 meV.", "Phonons under 28.2 meV give half of λ. By wavevector, the 27% of the zone that couples most strongly gives half. The three lowest of the 36 branches give 15%. By the atoms that move, V gives 0.07, Fe gives 0.05 and P gives 0.03.", "Transition: the isotropic Eliashberg equations give none down to 0.1 K with an assumed repulsion of μ* = 0.13, or even 0.10.", "The coupling makes the electrons 1 + λ = 1.15 times as heavy, and with that their heat capacity over the temperature is γ = 2.48 mJ/(mol K²) per formula unit. The bands alone give a plasma energy of E = 1.6 eV and a Fermi speed of v = 0.19 × 10⁶ m/s, in the mean over directions. With no isotropic transition, no gap, penetration depth or coherence length is given.", "With an eighth of the points on the mesh for the Fermi surface, λ comes out within 1%. The full mesh's density of states is within 3% of the converged one. The phonons' own mesh wasn't refined. At q = (0, 0, 0.5), q = (0, 0.5, 0.5), q = (0.5, 0, 0) and q = (0.5, 0.5, 0) in the reciprocal axes of the cell that is given, where a distortion would double the primitive cell, the phonons are merely interpolated, so an instability there could be missed.", "The remaining notes are on the crystal's structure and ground state.", "Learned potentials relaxed some other structures of this formula and put them higher, and DFT didn't calculate them, so one may still be lower.", "DFT often gives a metal weak moments that the real one lacks, so this one's may not be real."]}, "run_times": {"this_property": ["r²SCAN single point, 2 runs (12 atoms): 12 s (72 k-points) and 40 s (660 k-points) on 4 vCPUs (Intel Xeon).", "r²SCAN relaxation (12 atoms, 280 k-points, 6 steps): 20 s on 4 vCPUs (Intel Xeon Platinum 8488C).", "r²SCAN DFPT electron–phonon coupling with its ground state, Boltzmann resistivity and Eliashberg equations (12 atoms, 216 k-points, 8-point q-mesh, 4,096-point fine k- and q-mesh): 66 min on 60 vCPUs (Intel Xeon).", "Together these used 66 vCPU-hours."]}}